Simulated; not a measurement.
{"fragment": "CuH", "formula": "CuH", "face": "Cu(111)", "about": "Part of a network of reactions for the thermal atomic layer deposition of Cu on itself. The slab was cut from the crystal at rev-vdW-DF2's lattice (a = 3.608 Å), and is 6.2 Å thick, with its lowest 50% of atoms held. In rev-vdW-DF2's tests of this slab with Cl, CO and an adatom, a finer k-mesh than the energies' moved an energy of adsorption by up to 0.02 eV (1.4%), a wider cell (where the site was the same) by 0.03 eV (2.2%), and more held layers by 0.04 eV (3.0%), where the percentages are of those energies' mean size.", "method": "Plane-wave PAW DFT. rev-vdW-DF2 made the structures and vibrations, from starts that learned potentials proposed, and r²SCAN+rVV10, optB88-vdW and RPBE are single points on those structures. optB88-vdW is close kin to rev-vdW-DF2, so their agreement shows little, and RPBE has no dispersion, so it binds large fragments too weakly. A star marks what is adsorbed. Each fragment is alone in its cell on a clean face, where a film that grows is crowded and rough. Energies are electronic, with no zero-point energy unless they say so. The slab is Cu64, with its lowest 32 atoms held, in a cell of 0.90 nm² by 22.5 Å, with a dipole correction. Its k-mesh is 2×2 shifted for structures and 4×4 shifted for energies, which are extrapolated from a Gaussian smearing of 0.2 eV. Each energy had a search for lower electronic states. rev-vdW-DF2's also tested for a magnet, and the other methods have spin only where it found one. Free molecules and solids were relaxed in rev-vdW-DF2 too, in cells and meshes of their own, and each method has one cutoff for them and the slab. Atoms count as bonded within 1.22 times the sum of their covalent radii plus 0.1 Å, and hollows of different stacking aren't told apart. Wavenumbers are with the slab held still, so by the reduced mass the stretch of a bond to one of its atoms is too low, by up to about half where that atom is much the lighter.", "search": "The learned potential PET-MAD relaxed 32 starts, which were made by docking it at random sites. It then tried 16 changes to the lowest. Another learned potential relaxed 48 more starts. DFT relaxed 4 of the proposed structures.", "known_errors": ["Against 9 binding energies of H, O and small molecules on Ru, Rh and Ir, derived from measurements, the mean absolute error was 0.33 eV (29% of the mean size) in rev-vdW-DF2, 0.49 (43%) in r²SCAN+rVV10, 0.33 (29%) in optB88-vdW and 0.29 (25%) in RPBE. In rev-vdW-DF2, all of them were too strong. RPBE's error is mostly that of NH₃ and two alkanes, which it binds too weakly or not at all. In rev-vdW-DF2, 7 differences between them of over 0.2 eV (0.61 on average) were 25% off, and 100% had the right sign. So rev-vdW-DF2 missed our pass mark (0.2 eV and 25%, with differences under 50% off and 85% right in sign). Trends between faces are barely tested. No measured case had a halogen, a precursor or a large ligand, or was on Mo or a compound.", "In all 26 whole reactions that were checked against tabulated enthalpies (of metal halides, carbonyls and RuO₄), all four methods put the way from the gaseous precursor to the film too far uphill, by a mean 1.6 to 1.9 eV a molecule (47% to 57% of the mean size). Their spread doesn't show this error, and how it's shared among the steps is unknown.", "A random 75 early fragments were searched again, about three times as hard and from another seed. In rev-vdW-DF2 that found a state over 0.1 eV lower (3% of a mean formation energy) in 6 of them, by at most 0.8 eV. The larger ones among them had had about 50 to 65 starts on PET-MAD, where later ones have 112."], "first_starts_that_became_something_else_on_PET-MAD": {"Cu* + H*": 6}, "formation_energy_eV": {"reaction": "Cu(solid) + 0.5 H2(g) → CuH*", "rev-vdW-DF2": 0.84, "r²SCAN+rVV10": 0.82, "optB88-vdW": 0.86, "RPBE": 0.88, "range": "0.06 eV, 7% of their mean size (0.04 eV without RPBE)", "signs": "agree"}, "in_rev-vdW-DF2": {"bonded": "Cu to 3 Cu; H to 3 Cu", "bonds_to_the_slab_Å": {"Cu1–Cu(s)": [2.35, 2.4, 2.43], "H2–Cu(s)": [1.81, 1.82, 1.85]}, "own_bonds_Å": {"Cu1–H2": 1.81}, "bader_charge_e": -0.12, "bader_charges_e": {"Cu1": 0.12, "H2": -0.24}, "work_function_eV": {"clean": 5.02, "with_it": 4.64}, "d_band_centre_of_the_bonded_atoms_when_clean_eV": -2.44, "largest_move_of_a_slab_atom_Å": 0.09, "wavenumbers_cm-1": "70 106 175 501 714 830", "structure_Å": "Cu1 0.00 0.00 1.84; H2 -1.46 -0.77 1.10; Cu(s) -1.47 0.71 0.04; Cu(s) -0.18 -1.55 0.02; Cu(s) 1.18 0.74 -0.05; Cu(s) -2.73 -1.52 0.04"}, "run_times": ["a search for a fragment's poses with the learned potential PET-MAD (66 atoms): 92 s on 16 vCPUs (AMD EPYC).", "relaxations with a learned potential, and not DFT (66 atoms): 6 s on one shared H100.", "rev-vdW-DF2 relaxation of a slab, 5 runs (64 to 66 atoms): 33 to 229 s each on 16 vCPUs (AMD EPYC, Intel Xeon).", "rev-vdW-DF2 single point on a slab, with a search for lower electronic states, 3 runs (64 to 66 atoms): 61 to 339 s each on 16 vCPUs (AMD EPYC, Intel Xeon).", "r²SCAN+rVV10 single point on a slab, with a search for lower electronic states, 2 runs (64 to 66 atoms): 156 to 233 s each on 16 vCPUs (AMD EPYC).", "optB88-vdW single point on a slab, with a search for lower electronic states, 2 runs (64 to 66 atoms): 51 to 73 s each on 16 vCPUs (AMD EPYC, Intel Xeon).", "RPBE single point on a slab, with a search for lower electronic states, 2 runs (64 to 66 atoms): 42 s each on 16 vCPUs (AMD EPYC).", "rev-vdW-DF2 force constants of an adsorbate by finite differences in the DFT code (66 atoms): 609 s on 16 vCPUs (Intel Xeon)."]}